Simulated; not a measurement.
{"formula": "Ir6Sn5B2", "space_group": "P-62m", "property": "vacancy", "of": {"defect": "Ir vacancy", "charge": 0}, "method": {"name": "r²SCAN supercell, relaxed in a fixed cell", "program": "dft", "known_error": "In 25 pure metals the vacancy's energy was 0.3 eV from the measured one on average and up to 1.1 eV off; no alloy or metallic compound was checked, and of magnetic compounds only two oxides, whose O vacancies were 0.3 and 0.9 eV too high."}, "notes": ["It is in a supercell of 78 atoms that repeats every 11.2 Å.", "In the compound the chemical potential of Ir is at most its element's, and wherever it is lower, the vacancy costs less by as much.", "The values leave out spin–orbit coupling."], "values": {"formation_energy_with_its_atom_put_in_its_element_eV": 1.34, "the_same_with_no_atom_moved_eV": 1.66, "element_as": "fcc Ir (space group Fm-3m)", "change_of_net_moment_muB": 0.0}, "structure": {"cell": {"a": 6.645, "c": 5.611}, "sites": [["Ir", "6i", 0.2536, 0, 0.2456], ["Sn", "2c", "1/3", "2/3", 0], ["Sn", "3g", 0.597, 0, 0.5], ["B", "1a", 0, 0, 0], ["B", "1b", 0, 0, 0.5]], "relaxed_in": "r²SCAN", "starting_structure": "a measured one from the Crystallography Open Database"}, "ground_state": {"method": "r²SCAN", "program": "dft", "energy_above_hull_meV_per_atom": 0, "magnetic_order": "none"}, "notes_on_the_results": {"notes": ["Relaxing moves the nearest atoms: 2 B by between 0.12 Å inwards and 0.02 Å outwards.", "A learned potential (PET-OMat) gave DFT its first guess, and found no other low minimum by pushing the atoms around this vacancy."]}, "run_times": {"this_property": ["The learned potential PET-OMat, relaxations of a supercell with a vacancy (77 atoms, 1 defect position): 44 s on 16 vCPUs (AMD EPYC).", "r²SCAN relaxation in a fixed cell, 2 runs (3×3×3 k-mesh): 1.8 min (78 atoms, 4 steps) and 2.4 min (77 atoms, 5 steps) on 16 vCPUs (AMD EPYC).", "r²SCAN single point, 4 runs (77 atoms): from 61 s (3×3×3 k-mesh) to 4.2 min (5×5×5 k-mesh) on 16 vCPUs (AMD EPYC), summing to 11 min.", "r²SCAN single point, 2 runs (13 atoms): 17 s (162 k-points) and 39 s (750 k-points) on 4 vCPUs (AMD EPYC).", "Together these used 4.4 vCPU-hours.", "Its runs, timed or not, include those on the perfect crystal, but not any shared ones behind its element's energy."]}}